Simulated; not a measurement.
{"formula": "CuSe2Cl", "space_group": "P2_1/c", "property": "one free layer's structure and bands, and the energy to peel it off the crystal", "method": {"name": "r²SCAN+rVV10, with HSE06 for the gap that is marked so", "program": "dft", "known_error": "In our tests its exfoliation energies lay within the wide scatter of measurements for three crystals and 35% under the one measurement for a fourth, the gaps of 11 monolayers were on average a fifth narrower than tunnelling spectra give on a substrate (which itself narrows them), and the ionisation energies of three dichalcogenides were within 0.15 eV of the usual values on a substrate, so that with the narrow gaps their affinities came out 0.4 to 0.6 eV too large, while wide-gap BN's ionisation energy was 1.5 eV too small. Those tests were all without HSE06."}, "notes": ["X lies along the layer's a, and Y along its b.", "The layer's values leave out spin–orbit coupling.", "The shortest contact between the crystal's layers is Se–Cl.", "The layer was relaxed with about 14 Å of vacuum between its images, keeping its symmetry, and wasn't tested for distortions or unstable vibrations. Its cell is converged to about 0.3% by its stress, with any steps made between relaxations in fixed cells.", "The space group and the ground state are the bulk crystal's, as are the sizes of the errors in the later notes, though their warnings about the method hold for the layer too.", "The remaining notes are on the crystal's structure and ground state.", "r²SCAN+rVV10 puts Cu's and Ag's filled d levels too high, so such a compound's gap is typically 0.6 to 1.1 eV too narrow, and can close."], "caution": "Some of these results are doubtful; see the notes after them.", "structure": {"free_layer": {"layer_group_in_its_standard_setting": "p2_122", "cell": {"a": 4.831, "b": 7.577, "gamma": 90.0}, "columns": ["element", "x", "y", "height_Å"], "atoms": [["Cu", 0.25, 0.172, 0.0], ["Cu", 0.75, 0.828, 0.0], ["Se", 0.0801, 0.6408, -0.987], ["Se", 0.9199, 0.3592, -0.987], ["Se", 0.4199, 0.6408, 0.987], ["Se", 0.5801, 0.3592, 0.987], ["Cl", 0.5, 0.0, -1.434], ["Cl", 0.0, 0.0, 1.434]], "relaxed_in": "r²SCAN+rVV10"}, "bulk_crystal": {"cell": {"a": 7.678, "b": 4.799, "c": 11.316, "beta": 116.76}, "sites": [["Cu", "4e", 0.1773, 0.1661, 0.2478], ["Se", "4e", 0.2948, -0.0004, 0.6494], ["Se", "4e", 0.4231, 0.6716, 0.846], ["Cl", "4e", 0.0943, 0.0828, 0.8872]], "relaxed_in": "r²SCAN+rVV10", "starting_structure": "a calculated one from the Materials Project"}}, "values": {"exfoliation_energy_meV_per_Å2": 18.7, "exfoliation_energy_meV_per_atom": 86, "layer_band_gap_eV": 0.94, "layer_gap_is_direct": false, "layer_least_direct_gap_eV": 1.21, "layer_valence_top_at": "Y", "layer_conduction_bottom_at": "Γ", "layer_band_gap_hse06_eV": 1.81, "layer_ionisation_energy_eV": 5.67, "layer_electron_affinity_eV": 4.73, "layer_magnetic_order": "none", "layer_thickness_between_outermost_nuclei_Å": 2.87, "layer_strain_when_freed_percent": {"least": -1.3, "greatest": 0.7}, "layer_spacing_in_the_crystal_Å": 5.05, "shortest_contact_between_layers_Å": 3.33}, "ground_state": {"method": "r²SCAN+rVV10", "program": "dft", "energy_above_hull_meV_per_atom": 0, "magnetic_order": "none"}, "notes_on_the_results": {"notes": ["Where the edges lie is less sure than the gap, since other valleys may come close.", "In HSE06, by the DFT code, at the same positions and without spin–orbit coupling, the layer's gap is 1.81 eV, indirect by 0.24 eV. The crystal's gap in HSE06 is 1.54 eV."]}, "run_times": {"this_property": ["r²SCAN+rVV10 single point, 10 runs (16 atoms, 112 k-points): 15 to 24 s each on 16 vCPUs (AMD EPYC), summing to 3.1 min.", "r²SCAN+rVV10 single point, 2 runs (8 atoms, 28 k-points, cell with vacuum): 19 to 28 s each on 4 vCPUs (AMD EPYC).", "r²SCAN+rVV10 relaxation in a fixed cell, 4 runs (8 atoms, 28 k-points, cell with vacuum, 5 steps): 13 to 14 s each on 16 vCPUs (AMD EPYC), summing to 55 s.", "r²SCAN+rVV10 single point with band energies, 2 runs (8 atoms, 28 k-points, cell with vacuum): 16 s (bands at 28 k-points) and 25 s (bands at 80 k-points) on 16 vCPUs (AMD EPYC).", "HSE06 single point with band energies (8 atoms, 24 k-points, bands at 6 k-points): 51 s on 32 vCPUs (AMD EPYC).", "HSE06 single point with band energies (16 atoms, 50 k-points, bands at 5 k-points): 67 s on 16 vCPUs (AMD EPYC).", "Together these used 2.1 vCPU-hours."]}}